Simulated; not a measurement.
{"formula": "Sr2OTe", "space_group": "P4/nmm", "property": "Seebeck coefficient against doping and temperature", "of": {"carriers": "electrons"}, "method": {"name": "Boltzmann equation at a constant relaxation time, on HSE06's bands with spin–orbit coupling, as our own script fitted them to its levels and r²SCAN's", "program": "The DFT code and BoltzTraP2 26.3.1", "known_error": "In our only tests with gaps over 1 eV in r²SCAN, on three oxides and TiCoSb, whose gaps reach 2.2 eV, it fell short of all 14 measured coefficients, typically by a third. Our checks add no k-points between the lines that a note describes, so a value can occasionally be off by several times what they show, above all where many bands cross near an edge, as in a supercell."}, "notes": ["Each mass is that of one parabolic band with as many electrons and the same conductivity or Seebeck coefficient.", "The values without an axis are for grains of all orientations side by side.", "While one sign of carrier conducts, the coefficient depends on how the relaxation time changes with energy, and not on its length. The second set of values has scattering in proportion to the density of states, which in doped crystals missed measurements by more, nearly always falling short, and sometimes had the wrong sign.", "The highest power factor is sought among the dopings of 10¹⁷ to 10²¹ per cm³ that give the coefficient the carriers' own sign, and leave the Fermi level within 0.5 eV of the gap.", "Doping only moves the Fermi level in the static crystal's bands, which is crude at 10²¹ per cm³. Phonon drag and polarons are left out, and whether the crystal can be so doped or so heated isn't calculated.", "The remaining notes are on the crystal's structure and ground state.", "The gap in r²SCAN+rVV10 is typically 20 to 30% too narrow, by our tests.", "With spin–orbit coupling a gap in r²SCAN+rVV10 is usually too narrow, so it needn't be nearer the real one than the gap without."], "caution": "Some of these results are doubtful; see the notes after them.", "values": {"net_doping_per_cm3": [1e+18, 1e+19, 1e+20, 1e+21], "seebeck_coefficient_microvolt_per_K": {"300 K": [-381, -193, -59, null], "600 K": [-472, -277, -110, null], "900 K": [-525, -329, -148, null]}, "seebeck_coefficient_with_scattering_by_density_of_states_microvolt_per_K": {"300 K": [-336, -152, -32, null], "600 K": [-422, -228, -71, null], "900 K": [-474, -279, -107, null]}, "seebeck_coefficient_by_axis_microvolt_per_K": {"a": {"300 K": [-382, -193, -61, null], "600 K": [-474, -279, -113, null], "900 K": [-528, -332, -152, null]}, "c": {"300 K": [-379, -190, -47, null], "600 K": [-458, -262, -79, null], "900 K": [-495, -297, -104, null]}}, "conductivity_over_relaxation_time_1e18_per_ohm_m_s": {"300 K": [0.079, 0.78, 7.2, null], "600 K": [0.075, 0.75, 7.0, null], "900 K": [0.072, 0.71, 6.7, null]}, "conductivity_over_relaxation_time_by_axis_1e18_per_ohm_m_s": {"a": {"300 K": [0.1, 1.0, 9.8, null], "600 K": [0.1, 1.0, 9.6, null], "900 K": [0.097, 0.97, 9.3, null]}, "c": {"300 K": [0.026, 0.26, 2.2, null], "600 K": [0.024, 0.23, 1.9, null], "900 K": [0.02, 0.2, 1.6, null]}}, "fermi_level_above_the_conduction_band_bottom_eV": {"300 K": [-0.05, 0.02, 0.18, null], "600 K": [-0.15, -0.03, 0.16, null], "900 K": [-0.28, -0.1, 0.14, null]}, "conductivity_mass_in_electron_masses": {"300 K": [0.36, 0.36, 0.39, null], "600 K": [0.37, 0.38, 0.4, null], "900 K": [0.39, 0.4, 0.42, null]}, "seebeck_mass_in_electron_masses": {"300 K": [0.42, 0.42, 0.43, null], "600 K": [0.42, 0.42, 0.43, null], "900 K": [0.43, 0.43, 0.43, null]}, "highest_power_factor_over_relaxation_time_1e10_W_per_m_K2_s": {"300 K": 3.2, "600 K": 8.7, "900 K": 15}, "doping_at_that_power_factor_per_cm3": {"300 K": 2e+19, "600 K": 7e+19, "900 K": 1e+20}, "seebeck_coefficient_at_that_power_factor_microvolt_per_K": {"300 K": -130, "600 K": -136, "900 K": -145}, "gap_of_these_bands_eV": 2.58}, "structure": {"origin_choice": 2, "cell": {"a": 4.76, "c": 9.461}, "sites": [["Sr", "2a", 0.75, 0.25, 0], ["Sr", "2c", 0.25, 0.25, 0.3312], ["O", "2c", 0.25, 0.25, 0.0826], ["Te", "2c", 0.25, 0.25, 0.6928]], "relaxed_in": "r²SCAN+rVV10", "starting_structure": "a calculated one, made by putting other elements into a structure from the Materials Project or the Crystallography Open Database and relaxing it with the learned potential PET-OMat"}, "ground_state": {"method": "r²SCAN+rVV10", "program": "dft", "energy_above_hull_meV_per_atom": 1, "magnetic_order": "none"}, "notes_on_the_results": {"notes": ["The bands are r²SCAN's, corrected by a fit to HSE06's own levels at 53 k-points. Near the edges the fit misses a point that is left out of it by about 5 meV, on average.", "The bands have a gap of 2.58 eV, against a gap of 2.19 eV in r²SCAN with spin–orbit coupling.", "Within 0.3 eV of their bottom, the conduction bands have minima at Γ (one valley).", "The sums count the calculated bands' states within 1.2 eV of the band edges, with BoltzTraP2's limit on the Fermi function's argument (fd._FD_XMAX) set to 60. For the second set, our script finds the mean squared velocity at each energy in bins of 0.005 meV, on up to eight randomly shifted k-meshes.", "BoltzTraP2 interpolated the bands from 293 k-points that symmetry leaves distinct, and misses further points near the edges by about 1 meV. The crystal's lattice planes lie up to 9.5 Å apart, so each k-point near a band edge was put on a line of 12 across the zone, at right angles to those planes. As a check, the sums were repeated with lines of half as many, and with a Fourier series that is smoother from one line to the next, each time with other random shifts. That changes the given tables of Seebeck coefficients and conductivities by 1% or less, with a coefficient's size taken as at least 86 μV/K and at most 500.", "A null Seebeck coefficient at one doping is where the Fermi level would lie over 0.5 eV beyond the gap, which wasn't calculated."]}, "run_times": {"this_property": ["r²SCAN single point, 2 runs (8 atoms): 8 s (75 k-points) and 10 s (192 k-points) on 4 vCPUs (AMD EPYC).", "r²SCAN single point with band energies, 2 runs (8 atoms, 75 k-points): 7 s (bands at 3 k-points) and 12 s (bands at 45 k-points) on 4 vCPUs (AMD EPYC).", "r²SCAN+SOC single point with band energies, 3 runs (8 atoms, 75 k-points): from 10 s (bands at 30 k-points) to 18 s (bands at 64 k-points) on 16 vCPUs (AMD EPYC), summing to 44 s.", "r²SCAN+SOC single point with band energies, 2 runs (8 atoms, 75 k-points): 12 s (bands at 6 k-points) and 13 s (bands at 2 k-points) on 4 vCPUs (AMD EPYC).", "Gaussian-process model of a hybrid's correction to the bands, 3 runs: 1 to 2 s each on 4 vCPUs (Intel Xeon), summing to 4 s.", "HSE06+SOC single point with band energies, 2 runs (8 atoms, 18 k-points, light settings): 82 s (bands at 27 k-points) and 93 s (bands at 20 k-points) on 16 vCPUs (AMD EPYC).", "r²SCAN+SOC single point with band energies, 2 runs (8 atoms, 75 k-points, bands at 100 k-points): 28 to 30 s each on 16 vCPUs (Intel Xeon).", "BoltzTraP2, band interpolation and Boltzmann transport, 3 runs (8 atoms, 8 bands): from 6 s (202 irreducible k-points) to 8 s (293 irreducible k-points) on 4 vCPUs (AMD EPYC), summing to 21 s.", "BoltzTraP2, band interpolation and search for valleys (8 atoms, 8 bands, 99 irreducible k-points): 1 s on 4 vCPUs (AMD EPYC).", "Together these used 80 vCPU-minutes."]}}